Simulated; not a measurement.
{"formula": "CsGeBr3", "space_group": "R3m", "property": "relaxed structure and ground state", "method": {"name": "MS2", "program": "VASP 6.6.1", "in_general": "The crystal is relaxed with density functional theory in VASP, a plane-wave PAW code, using MS2, a meta-GGA functional, with spin. DFT starts from a learned potential's guess (PET-MAD or PET-OMat) where that lies near the starting structure, and from the starting structure too where the guess goes far. A few collinear magnetic orders are tried wherever a moment survives, and the relaxation keeps the starting symmetry unless such an order lowers it. All this is at 0 K, for perfectly ordered crystals, without zero-point energy, spin–orbit coupling, a Hubbard U or long-range dispersion forces. VASP gives the energies, forces and stresses, and our own optimiser moves the atoms and the cell, with the stress corrected for the finite cutoff. In our tests, runs on one structure settled in states up to 0.17 eV per atom apart, and volumes were up to 8% too small."}, "values": {"volume_Å3_per_atom": 35.57, "density_g_per_cm3": 4.16, "formation_energy_eV_per_atom": -1.147, "band_gap_eV": 1.2, "least_direct_gap_eV": 1.2, "magnetic_order": "none"}, "structure": {"cell": {"a": 7.89, "c": 9.897}, "sites": [["Cs", "3a", 0, 0, 0], ["Ge", "3a", 0, 0, 0.4778], ["Br", "9b", 0.1601, 0.8399, 0.3419]], "relaxed_in": "MS2", "starting_structure": "a calculated one from the Materials Project", "before_relaxation": {"space_group": "R3m", "cell": {"a": 7.939, "c": 10.005}, "sites": [["Cs", "3a", 0, 0, 0], ["Ge", "3a", 0, 0, 0.4758], ["Br", "9b", 0.1589, 0.8411, 0.3452]]}}, "notes_on_the_results": {"notes": ["Relaxed CsGeBr₃: space group R3m, 5 atoms in the primitive cell, 35.57 Å³ per atom, 4.16 g/cm³", "Neighbours: Cs has 12 Br (6 at 3.95, 3 at 3.99 and 3 at 4.03 Å) [CsBr₁₂ cuboctahedron]. Ge has 6 Br (3 at 2.57 and 3 at 3.07 Å). Br has 2 Ge at 2.57 and 3.07 Å (172° apart) and 4 Cs (2 at 3.95, 1 at 3.99 and 1 at 4.03 Å).", "Formation energy: −1.147 eV per atom, from bcc Cs (space group Im-3m), Ge (space group Fd-3m) and solid Br₂ (space group Cmce).", "Magnetism: no moments survive from a start with parallel spins.", "Band gap (MS2): 1.20 eV, direct, at the zone-boundary point k = (0, 0, 1.5). Here k is in the reciprocal axes of the conventional cell."]}, "run_times": {"this_calculation": ["VASP, MS2 single point (5 atoms, 32 k-points, spin-polarised, light settings): 94 s on 4 vCPUs (AMD EPYC).", "The learned potential PET-OMat, finite-difference Hessian to precondition DFT's relaxation, 2 runs (5 atoms): 11 to 14 s each on 4 vCPUs (AMD EPYC).", "VASP, MS2 relaxation, 2 runs (5 atoms, 4 steps): 4.0 min (32 k-points) and 5.1 min (108 k-points) on 16 vCPUs (AMD EPYC).", "VASP, MS2 single point with band energies (5 atoms, 54 k-points, bands at 68 k-points): 6.1 min on 4 vCPUs (AMD EPYC).", "Together these used 3.0 vCPU-hours."]}}